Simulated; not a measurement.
{"formula": "Zr4AgAuC2", "space_group": "Amm2", "property": "relaxed structure and formation energy", "method": {"name": "r²SCAN", "program": "dft", "known_error": "On alloys and other crystals with few anions or none in our tests, it missed measured formation enthalpies by 0.05 eV per atom and volumes by 1.5% on average. Its competing phases and elements may have used any of our builds. Put on one zero, their energies agreed within 0.13 meV per atom in nine of ten, but about one magnetic run in fifty ended in another state."}, "notes": ["A learned potential took the relaxation's first steps, and DFT finished it. No distortion of lower symmetry was looked for, except any that an order of spins or orbitals brings, so the crystal may be unstable against one.", "The values with spin–orbit coupling rest on a further run, with no atom moved. All the others leave it out.", "The hull is built from a list of measured and predicted phases of these elements, in the same method. Most of those were relaxed by a learned potential and then loosely by DFT, which in a few left the potential's cell as it was.", "In our tests the cohesive energies of 22 transition metals missed by 0.4 eV per atom on average, and a compound carries its elements' errors in proportion.", "The states at the Fermi level are averaged over about 0.1 eV.", "A label such as Zr1 counts that element's sites, in the structure's order.", "Our list of phases has no other structure of this formula, so none was compared."], "structure": {"cell": {"a": 4.699, "b": 3.279, "c": 17.376}, "sites": [["Zr", "2a", 0, 0, 0], ["Zr", "2a", 0, 0, 0.1835], ["Zr", "2b", 0.5, 0, 0.3929], ["Zr", "2b", 0.5, 0, 0.5779], ["Ag", "2a", 0, 0, 0.8326], ["Au", "2b", 0.5, 0, 0.7457], ["C", "2a", 0, 0, 0.5922], ["C", "2b", 0.5, 0, 0.9843]], "relaxed_in": "r²SCAN", "before_relaxation": {"source": "a calculated one from the Open Quantum Materials Database", "space_group": "Amm2", "cell": {"a": 4.713, "b": 3.29, "c": 17.515}, "sites": [["Zr", "2a", 0, 0, 0], ["Zr", "2a", 0, 0, 0.1824], ["Zr", "2b", 0.5, 0, 0.3938], ["Zr", "2b", 0.5, 0, 0.5774], ["Ag", "2a", 0, 0, 0.8326], ["Au", "2b", 0.5, 0, 0.745], ["C", "2a", 0, 0, 0.5917], ["C", "2b", 0.5, 0, 0.9845]]}}, "values": {"formation_energy_eV_per_atom": -0.713, "energy_above_hull_meV_per_atom": 17, "cohesive_energy_eV_per_atom": 6.25, "band_gap_eV": 0.0, "states_at_fermi_level_per_eV_per_atom": 0.62, "unenhanced_sommerfeld_coefficient_mJ_per_K2_per_mol_of_atoms": 1.45, "density_g_per_cm3": 8.61, "volume_Å3_per_atom": 16.73, "magnetic_order": "none", "formation_energy_with_spin_orbit_eV_per_atom": -0.723, "band_gap_with_spin_orbit_eV": 0.0, "states_at_fermi_level_with_spin_orbit_per_eV_per_atom": 0.59, "dimensions_of_bonding": 3, "is_polar": true, "nearest_neighbours_Å": {"Zr–C": 2.28, "Ag–Au": 2.79}, "neighbours": {"Zr1": "4 C (2 at 2.29 and 2 at 2.37 Å), 1 Ag at 2.91 Å and 11 Zr at 3.17 to 3.42 Å", "Zr2": "2 C at 2.28 Å (92° apart), 4 Au at 3.06 Å, 2 Ag at 3.07 Å and 7 Zr (1 at 3.19, 2 at 3.28 and 4 at 3.40 Å)", "Zr3": "2 C at 2.28 Å (92° apart), 2 Au at 3.04 Å, 4 Ag at 3.05 Å and 7 Zr (1 at 3.21, 2 at 3.28 and 4 at 3.42 Å)", "Zr4": "4 C (2 at 2.31 and 2 at 2.36 Å), 1 Au at 2.92 Å and 11 Zr at 3.17 to 3.40 Å", "Ag": "2 Au at 2.79 Å, 7 Zr (1 at 2.91, 4 at 3.05 and 2 at 3.07 Å) and 2 Ag at 3.28 Å", "Au": "2 Ag at 2.79 Å, 7 Zr (1 at 2.92, 2 at 3.04 and 4 at 3.06 Å) and 2 Au at 3.28 Å", "C1 and C2": "6 Zr at 2.28 to 2.37 Å [CZr₆ octahedron, angles 85 to 95°]"}, "lowest_mixture_of_other_formulas": [{"formula": "Zr3AuC", "space_group": "Cmcm", "share_of_atoms": 0.5, "formation_energy_eV_per_atom": -0.756, "structure_is_from": "OQMD"}, {"formula": "Zr6C5", "space_group": "C2/m", "share_of_atoms": 0.275, "formation_energy_eV_per_atom": -0.975, "structure_is_from": "Alexandria"}, {"formula": "Ag", "share_of_atoms": 0.125}, {"formula": "Zr2AuC", "space_group": "Cmcm", "share_of_atoms": 0.1, "formation_energy_eV_per_atom": -0.834, "structure_is_from": "OQMD"}], "energy_above_that_mixture_meV_per_atom": 17}, "notes_on_the_results": {"notes": ["Through their 4 C, Zr1 and Zr4 each share edges with 5 Zr, and corners with 10 Zr (Zr–C–Zr 90 to 180°). Through their 2 C, Zr2 and Zr3 each share an edge with 1 Zr, and corners with 8 Zr (Zr–C–Zr 92 to 180°). That count leaves out Ag and Au.", "The formation energy is relative to ω-Zr (lower in r²SCAN than its usual form), fcc Ag, fcc Au and graphite.", "No lower state came from starting with parallel or opposed spins."]}, "run_times": {"relaxation_and_ground_state": ["The learned potential PET-MAD, first guess at the structure, which DFT may not use (8 atoms): 21 s on 4 vCPUs (AMD EPYC).", "r²SCAN single point, 13 runs (8 atoms): from 12 s (288 k-points, light settings) to 41 s (288 k-points, spin-polarised, light settings) on 4 vCPUs (AMD EPYC), summing to 6.1 min.", "r²SCAN relaxation (8 atoms, 336 k-points, 5 steps): 12 s on 16 vCPUs (AMD EPYC).", "r²SCAN single point with band energies (8 atoms, 336 k-points, bands at 291 k-points): 11 s on 16 vCPUs (AMD EPYC).", "r²SCAN single point with density of states (8 atoms, 162 k-points, 1,296-point k-mesh for the density of states): 12 s on 16 vCPUs (AMD EPYC).", "r²SCAN+SOC single point with density of states (8 atoms, 162 k-points, 1,296-point k-mesh for the density of states): 36 s on 16 vCPUs (AMD EPYC).", "Together these used 45 vCPU-minutes."]}}